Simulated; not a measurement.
{"formula": "K2Pt(PO4)2", "space_group": "P-3", "property": "orbital make-up of the electronic states", "method": {"name": "r²SCAN, with Löwdin's projections of the states", "program": "our DFT code", "known_error": "In our tests on 61 crystals, our DFT code and VASP agreed within 0.05 eV on a centre and 1 point on a share nine times in ten, but another choice of orbitals often changes a share by 10 to 60% of itself, and typically moves a centre by 0.1 eV, or by 0.3 for an early metal's d and 0.7 for a metal's p."}, "notes": ["Our DFT code projects the states on free atoms' orbitals, made orthogonal by Löwdin's method, and our own script averages over energy, so counts and shares are approximate.", "A shell's centre is the mean energy of the middle 80% of its filled states, over all its element's atoms, and its marks are the means around their 10% and 90% points. Its count includes its share of the bonds, so a formally empty shell has one too.", "What a shell has below the lowest energy that is counted, as in the 2s bands of N, O and F, is left out, so its count can be short.", "Energies are from the valence-band top, and states are counted down to −12 eV, or −17 for K 3p. A shell may have gaps between its marks, so its centre is a mean and needn't be a level. Weight in a distant band can pull a mark far out, and the centre too.", "The shares of the highest filled and the lowest empty state are means over any states that are degenerate with them. Those within 0.3 eV can differ, since a flatter band nearby can outweigh that state.", "The rest of the states lies in shells that aren't named, such as most elements' outer s, or in no orbital, as between the atoms. Most metals' empty p shells aren't projected on, so their neighbours' counts and shares take in part of that weight.", "These states are calculated without spin–orbit coupling, which would split Pt 5d.", "The remaining notes are on the crystal's structure and ground state.", "In our tests on compounds of Rh, Ir, Pd, Pt or Au with oxygen or a halogen, the gap in r²SCAN was typically 30 to 50% narrower than HSE06's, which may itself be too wide."], "structure": {"cell": {"a": 4.865, "c": 9.164}, "sites": [["K", "2d", "1/3", "2/3", 0.3597], ["Pt", "1a", 0, 0, 0], ["P", "2d", "1/3", "2/3", 0.818], ["O", "2d", "1/3", "2/3", 0.6521], ["O", "6g", 0.0446, 0.3496, 0.8696]], "relaxed_in": "r²SCAN", "starting_structure": "a calculated one, made by putting other elements into a structure from the Materials Project or the Crystallography Open Database and relaxing it with the learned potential PET-OMat"}, "values": {"filled_shells": {"K 3p": {"electrons_per_atom": 6.0, "centre_eV": -11.83, "lower_mark_eV": -11.9, "upper_mark_eV": -11.7}, "Pt 5d": {"electrons_per_atom": 7.6, "centre_eV": -3.51, "lower_mark_eV": -7.8, "upper_mark_eV": -0.3}, "P 3p": {"electrons_per_atom": 1.1, "centre_eV": -5.51, "lower_mark_eV": -7.8, "upper_mark_eV": -2.5}, "O 2p": {"electrons_per_atom": 5.0, "centre_eV": -3.38, "lower_mark_eV": -7.4, "upper_mark_eV": -0.8}}, "shares_within_0.3_eV_of_the_valence_band_top_percent": {"O 2p": 64, "Pt 5d": 33, "P 3p": 1, "the rest": 2}, "shares_within_0.3_eV_of_the_conduction_band_bottom_percent": {"Pt 5d": 49, "O 2p": 36, "P 3p": 2, "the rest": 12}, "shares_of_the_highest_filled_state_percent": {"O 2p": 65, "Pt 5d": 33, "the rest": 2}, "shares_of_the_lowest_empty_state_percent": {"Pt 5d": 49, "O 2p": 34, "P 3p": 3, "the rest": 13}}, "ground_state": {"method": "r²SCAN", "program": "our DFT code", "energy_above_hull_meV_per_atom": 21, "magnetic_order": "none"}, "notes_on_the_results": {"notes": ["The highest energy at which K 3p holds most of the states is −11.70 eV, and the next band begins 2.20 eV above that."]}, "run_times": {"this_property": ["Our DFT code, r²SCAN single point with density of states (13 atoms, 108 k-points, 1,014-point k-mesh for the density of states): 7 s on 16 vCPUs (AMD EPYC)."]}}